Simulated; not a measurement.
{"formula": "Sr4BiI5", "space_group": "C2/m", "property": "band gap", "method": {"name": "HSE06, without phonons or spin–orbit coupling, but for the values that name the coupling", "program": "dft", "known_error": "In our tests on 56 compounds of Tl, Pb or Bi, HSE06 without spin–orbit coupling missed the measured gap by 0.5 eV on average, and was usually too wide."}, "notes": ["The change that spin–orbit coupling makes to the gap is from HSE06 made self-consistent with it.", "In our tests on 16 gaps under 4 eV, HSE06 with the coupling was 0.2 eV narrower than measured on average, and it can be 1 eV narrower in an ionic crystal.", "Coordinates of k are in the reciprocal axes of the conventional cell."], "structure": {"cell": {"a": 20.584, "b": 4.78, "c": 9.294, "beta": 106.03}, "sites": [["Sr", "4i", 0.1651, 0, 0.1063], ["Sr", "4i", 0.4955, 0, 0.7559], ["Bi", "2a", 0, 0, 0], ["I", "2c", 0, 0, 0.5], ["I", "4i", 0.3322, 0, 0.1509], ["I", "4i", 0.3278, 0, 0.6485]], "relaxed_in": "r²SCAN+rVV10", "starting_structure": "a calculated one from the Open Quantum Materials Database"}, "values": {"band_gap_eV": 1.98, "gap_type": "indirect", "valence_top_at": "Γ", "conduction_bottom_at": "zone-boundary point k = (1, 0, 0)", "least_direct_gap_eV": 2.02, "least_direct_gap_at": "zone-boundary point k = (1, 0, 0)", "band_gap_with_spin_orbit_eV": 1.67, "least_direct_gap_with_spin_orbit_eV": 1.73}, "ground_state": {"method": "r²SCAN+rVV10", "program": "dft", "energy_above_hull_meV_per_atom": 7, "band_gap_eV": 1.64, "band_gap_with_spin_orbit_eV": 1.36, "magnetic_order": "none"}, "run_times": {"this_property": ["HSE06 single point with band energies, 2 runs (10 atoms): 9 s (10 k-points, bands at 1 k-point) and 21 s (30 k-points, bands at 4 k-points) on 16 vCPUs.", "HSE06+SOC single point with band energies (10 atoms, 10 k-points, bands at 1 k-point): 40 s on 32 vCPUs (AMD EPYC).", "Together these used 29 vCPU-minutes."]}}